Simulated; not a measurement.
{"formula": "CuC3NH4I", "space_group": "P-1", "property": "one free layer's structure and bands, and the energy to peel it off the crystal", "method": {"name": "r²SCAN+rVV10, with HSE06 for the gap that is marked so", "program": "dft", "known_error": "In our tests its exfoliation energies lay within the wide scatter of measurements for three crystals and 35% under the one measurement for a fourth, the gaps of 11 monolayers were on average a fifth narrower than tunnelling spectra give on a substrate (which itself narrows them), and the ionisation energies of three dichalcogenides were within 0.15 eV of the usual values on a substrate, so that with the narrow gaps their affinities came out 0.4 to 0.6 eV too large, while wide-gap BN's ionisation energy was 1.5 eV too small. Those tests were all without HSE06."}, "notes": ["Here k is in the reciprocal vectors of the layer's cell.", "The layer's other figures leave out spin–orbit coupling.", "The shortest contact between the crystal's layers is H–H.", "The layer was relaxed with about 14 Å of vacuum between its images, keeping its symmetry, and wasn't tested for distortions or unstable vibrations. Its cell is converged to about 0.3% by its stress, with any steps made between relaxations in fixed cells.", "The space group and the ground state are the bulk crystal's, as are the sizes of the errors in the later notes, though their warnings about the method hold for the layer too.", "The remaining notes are on the crystal's structure and ground state.", "Another structure of this formula may hold other molecules, as an isomer does, and then isn't a form of the same compound.", "r²SCAN binds monovalent Cu in halides too weakly against divalent Cu and the metal, by 0.3 to 0.5 eV for each Cu atom in our tests against measurement. So it makes the real CuCl, CuBr and CuI unstable, and halides with less Cu too stable.", "r²SCAN+rVV10 puts Cu's and Ag's filled d levels too high, so such a compound's gap is typically 0.6 to 1.1 eV too narrow, and can close."], "caution": "Some of these results are doubtful; see the notes after them.", "values": {"exfoliation_energy_meV_per_Å2": 14.3, "exfoliation_energy_meV_per_atom": 26, "layer_band_gap_eV": 1.0, "layer_gap_is_direct": false, "layer_least_direct_gap_eV": 1.19, "layer_valence_top_at": "k = (0, 0.5)", "layer_conduction_bottom_at": "k = (0.5, −0.5)", "layer_band_gap_hse06_eV": 1.85, "layer_band_gap_with_spin_orbit_eV": 0.94, "layer_ionisation_energy_eV": 4.51, "layer_electron_affinity_eV": 3.51, "layer_magnetic_order": "none", "layer_thickness_between_outermost_nuclei_Å": 5.29, "layer_strain_when_freed_percent": {"least": -2.7, "greatest": 1.8}, "layer_spacing_in_the_crystal_Å": 6.64, "shortest_contact_between_layers_Å": 2.41}, "structure": {"free_layer": {"layer_group_in_its_standard_setting": "p-1", "cell": {"a": 4.159, "b": 8.965, "gamma": 99.99}, "columns": ["element", "x", "y", "height_Å"], "atoms": [["N", 0.9458, 0.8416, -0.041], ["N", 0.0542, 0.1584, 0.041], ["H", 0.5693, 0.094, -2.646], ["H", 0.9299, 0.2332, -2.613], ["H", 0.6804, 0.8627, -1.753], ["H", 0.6058, 0.2527, -1.551], ["H", 0.3942, 0.7473, 1.551], ["H", 0.3196, 0.1373, 1.753], ["H", 0.0701, 0.7668, 2.613], ["H", 0.4307, 0.906, 2.646], ["Cu", 0.8794, 0.618, -0.254], ["Cu", 0.1206, 0.382, 0.254], ["C", 0.7357, 0.1692, -2.001], ["C", 0.8252, 0.925, -0.967], ["C", 0.875, 0.0821, -0.95], ["C", 0.125, 0.9179, 0.95], ["C", 0.1749, 0.075, 0.967], ["C", 0.2643, 0.8308, 2.001], ["I", 0.3317, 0.5501, -1.831], ["I", 0.6683, 0.4499, 1.831]], "relaxed_in": "r²SCAN+rVV10"}, "bulk_crystal": {"cell": {"a": 4.204, "b": 7.983, "c": 8.173, "alpha": 111.43, "beta": 102.87, "gamma": 93.07}, "sites": [["N", "2i", 0.1155, 0.1502, 0.1651], ["H", "2i", 0.1502, -0.0078, 0.7299], ["H", "2i", 0.2705, 0.4176, 0.032], ["H", "2i", 0.3819, 0.6455, 0.8532], ["H", "2i", 0.5077, 0.2731, 0.9037], ["Cu", "2i", 0.2769, 0.3587, 0.404], ["C", "2i", 0.0817, 0.9958, 0.8513], ["C", "2i", 0.1998, 0.1461, 0.0137], ["C", "2i", 0.4131, 0.3055, 0.0239], ["I", "2i", 0.1716, 0.6832, 0.407]], "relaxed_in": "r²SCAN+rVV10", "starting_structure": "a measured one from the Crystallography Open Database"}}, "ground_state": {"method": "r²SCAN+rVV10", "program": "dft", "energy_above_hull_meV_per_atom": 189, "magnetic_order": "none"}, "notes_on_the_results": {"notes": ["Where the edges lie is less sure than the gap, since other valleys may come close.", "In HSE06, by the DFT code, at the same positions and without spin–orbit coupling, the layer's gap is 1.85 eV, indirect by 0.35 eV. The crystal's gap in HSE06 is 2.03 eV.", "In the DFT code's r²SCAN+rVV10, the layer's gap is 0.94 eV with spin–orbit coupling and 1.00 eV without.", "The remaining notes are on the crystal's structure and ground state.", "Another structure of this formula, a measured one (COD 7217320) in space group Pcca, lies 5 meV per atom below the crystal."]}, "run_times": {"this_property": ["r²SCAN+rVV10 single point, 12 runs (20 atoms): from 5 s to 12 s (both of those: 72 k-points) on 16 vCPUs (AMD EPYC), summing to 97 s.", "r²SCAN+rVV10 single point (20 atoms, 12 k-points, cell with vacuum): 15 s on 4 vCPUs (AMD EPYC).", "r²SCAN+rVV10 relaxation in a fixed cell, 8 runs (20 atoms): from 10 s (18 k-points, cell with vacuum, 6 steps) to 24 s (72 k-points, 10 steps) on 16 vCPUs, summing to 2.1 min.", "r²SCAN+rVV10 single point with band energies, 6 runs (20 atoms, 18 k-points): from 8 s (bands at 15 k-points, cell with vacuum) to 27 s (bands at 90 k-points) on 16 vCPUs (AMD EPYC), summing to 1.7 min.", "HSE06 single point with band energies (20 atoms, 18 k-points, bands at 4 k-points, cell with vacuum): 29 s on 32 vCPUs (AMD EPYC).", "HSE06 single point with band energies (20 atoms, 72 k-points, bands at 5 k-points): 49 s on 16 vCPUs (AMD EPYC).", "r²SCAN+rVV10+SOC single point with band energies (20 atoms, 12 k-points, bands at 13 k-points, cell with vacuum): 23 s on 16 vCPUs (AMD EPYC).", "Together these used 2.0 vCPU-hours."]}}